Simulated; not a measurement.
{"series": "Selective deposition: each inhibitor on bare Co(0001)", "what_changes": "the inhibitor", "about": "These values are gathered from the members' own records, and the series may have further members that aren't given here. A pair of members is compared in the methods that have both. The methods disagree on it if two put it in opposite orders, each by more than any stated margin, and it's otherwise too close to tell if one is within that margin. Signs are counted likewise. A percentage is null where the mean size is within the margin. Agreement between methods doesn't show that they're right.", "quantities": [{"quantity": "the whole molecule's adsorption energy, in eV", "methods_and_checks": ["Plane-wave PAW DFT on slabs in the DFT code. Learned potentials proposed the structures, r²SCAN+rVV10 converged them, and any other method is a single point on those. Energies have no zero-point terms. The fastest of the searched reactions is taken for each member, by transition-state theory at 250 °C and 10 Pa, so its sort can change along the series. No rate can exceed the gas's collisions with a site. A star marks what is bound to the surface, and an amorphous face is one small patch, whose sites may not be typical. A product can fall back until its by-product leaves, or until a further step uses it up, which is assumed to take a second. An H atom that splits off an arriving molecule on a metal is assumed not to return. This method's transition states missed our check against measurements: r²SCAN+rVV10 put 18 of 19, mostly of small molecules on silicon and metals, lower against the gas than experiments do, and was off by 0.38 eV on average (76% of their mean size, or 3.7 decades in a rate at 250 °C), and rev-vdW-DF2 by 0.30 eV (59%). A second check judged r²SCAN+rVV10's mean errors by pass marks that we fixed beforehand. Its measurements are mostly of small molecules, and its desorptions mostly of weakly bound ones, near 200 K. The 55 free-energy barriers to desorption from metals were 22% off, mostly too high, which passes, but is no better than guessing one value for all (rev-vdW-DF2 was 30% off, mostly too low, and misses). Without Au and Ag r²SCAN+rVV10's error is 32%, which would miss. The 31 on bare oxides and graphite were 18% off, which passes (rev-vdW-DF2 was 29% off, and misses). The 20 prefactors of desorption were 1.5 decades off, mostly too high, which only just passes, but is no better than guessing one value for all. The 16 free-energy barriers to a first reaction on metals were 26% off, mostly too low, which misses (rev-vdW-DF2 was 26% off, mostly too low, and misses). The 14 free-energy barriers to a layer's decomposition on metals were 51% off, mostly too high, which misses, and is no better than guessing one value for all (rev-vdW-DF2 was 50% off, and misses). The worst was four times too high, in a perfect layer that left its fragments no free site, and 3 more layers gave no value. The 10 chances that a precursor reacts at a collision were 4.2 decades off, too high in 8, which misses, and is no better than guessing one value for all (rev-vdW-DF2 was 4.0 decades off, too high in 8, and misses). About half of those references are our estimates from the dose that saturates a face, whereas the calculation is for its best site. The 12 chances that H₂ or CH₄ reacts at a collision with a metal were 1.6 decades off, too high in 12, which passes (rev-vdW-DF2 was 1.0 decades off, too high in 10, and passes). The 43 full layers' densities were 27% off, which misses. On metals the outcome was right for 42 of 43 molecules that react on heating, and 18 of 27 that leave whole, which misses. Another 5 of its slowest cases hadn't ended. No rate was checked for a precursor of Mo, Ru or Hf, on a native oxide, or for any precursor on a layer. These are calculated steps on ideal slabs, and no forecast of whether or where a film grows, even where the methods agree. A rule that we built on such steps called 22 of 50 published cases of selective deposition rightly (44%), where always saying “no selectivity” gets 25."], "members": [{"member": "AcOH [acetic acid]", "r²SCAN+rVV10": -0.87, "rev-vdW-DF2": -0.72, "optB88-vdW": -0.77}, {"member": "BuPO₃H₂ [butylphosphonic acid]", "note": "Its cell is the wider one.", "r²SCAN+rVV10": -1.75, "rev-vdW-DF2": -1.25, "optB88-vdW": -1.36}, {"member": "BuSH [butanethiol]", "r²SCAN+rVV10": -1.6, "rev-vdW-DF2": -1.4, "optB88-vdW": -1.4}, {"member": "EtOH [ethanol]", "r²SCAN+rVV10": -0.78, "rev-vdW-DF2": -0.63, "optB88-vdW": -0.69}, {"member": "Hacac [acetylacetone (enol)]", "r²SCAN+rVV10": -1.35, "rev-vdW-DF2": -1.01, "optB88-vdW": -1.0}, {"member": "Si(nPr)(OMe)₃ [trimethoxy(propyl)silane]", "note": "Its cell is the wider one.", "r²SCAN+rVV10": -1.5, "rev-vdW-DF2": -1.16, "optB88-vdW": -1.34}, {"member": "SiMe₂(NMe₂)₂ [bis(dimethylamino)dimethylsilane]", "note": "The bound molecule comes within 2.8 Å of its periodic image, so its energy includes that contact.", "r²SCAN+rVV10": -1.42, "rev-vdW-DF2": -1.1, "optB88-vdW": -1.23}, {"member": "SiMe₃(NMe₂) [(dimethylamino)trimethylsilane]", "r²SCAN+rVV10": -1.08, "rev-vdW-DF2": -0.84, "optB88-vdW": -0.97}, {"member": "aniline", "r²SCAN+rVV10": -2.09, "rev-vdW-DF2": -1.81, "optB88-vdW": -1.62}, {"member": "butanal", "r²SCAN+rVV10": -1.34, "rev-vdW-DF2": -1.03, "optB88-vdW": -1.06}, {"member": "hexyne [3-hexyne]", "r²SCAN+rVV10": -3.16, "rev-vdW-DF2": -2.91, "optB88-vdW": -2.82}], "agreement": {"margin": 0.03, "all methods": {"on_each_member's_sign": {"agree": 11, "disagree": 0}, "on_each_pair's_order": {"agree": 51, "disagree": 1, "too_close_to_tell": 3}}, "rev-vdW-DF2 against r²SCAN+rVV10": {"on_each_member's_sign": {"agree": 11, "disagree": 0}, "on_each_pair's_order": {"agree": 53, "disagree": 1, "too_close_to_tell": 1}, "mean_difference": 0.28, "mean_absolute_difference_as_percent_of_the_mean_size": 18.2, "mean_absolute_difference_in_changes_between_members_as_percent_of_their_mean_size": 16.2}, "optB88-vdW against r²SCAN+rVV10": {"on_each_member's_sign": {"agree": 11, "disagree": 0}, "on_each_pair's_order": {"agree": 51, "disagree": 1, "too_close_to_tell": 3}, "mean_difference": 0.244, "mean_absolute_difference_as_percent_of_the_mean_size": 15.8, "mean_absolute_difference_in_changes_between_members_as_percent_of_their_mean_size": 21.7}}}, {"quantity": "the energy of the fastest reaction's top, from the reactants, in eV", "methods_and_checks": ["Plane-wave PAW DFT on slabs in the DFT code. Learned potentials proposed the structures, r²SCAN+rVV10 converged them, and any other method is a single point on those. Energies have no zero-point terms. The fastest of the searched reactions is taken for each member, by transition-state theory at 250 °C and 10 Pa, so its sort can change along the series. No rate can exceed the gas's collisions with a site. A star marks what is bound to the surface, and an amorphous face is one small patch, whose sites may not be typical. A product can fall back until its by-product leaves, or until a further step uses it up, which is assumed to take a second. An H atom that splits off an arriving molecule on a metal is assumed not to return. This method's transition states missed our check against measurements: r²SCAN+rVV10 put 18 of 19, mostly of small molecules on silicon and metals, lower against the gas than experiments do, and was off by 0.38 eV on average (76% of their mean size, or 3.7 decades in a rate at 250 °C), and rev-vdW-DF2 by 0.30 eV (59%). A second check judged r²SCAN+rVV10's mean errors by pass marks that we fixed beforehand. Its measurements are mostly of small molecules, and its desorptions mostly of weakly bound ones, near 200 K. The 55 free-energy barriers to desorption from metals were 22% off, mostly too high, which passes, but is no better than guessing one value for all (rev-vdW-DF2 was 30% off, mostly too low, and misses). Without Au and Ag r²SCAN+rVV10's error is 32%, which would miss. The 31 on bare oxides and graphite were 18% off, which passes (rev-vdW-DF2 was 29% off, and misses). The 20 prefactors of desorption were 1.5 decades off, mostly too high, which only just passes, but is no better than guessing one value for all. The 16 free-energy barriers to a first reaction on metals were 26% off, mostly too low, which misses (rev-vdW-DF2 was 26% off, mostly too low, and misses). The 14 free-energy barriers to a layer's decomposition on metals were 51% off, mostly too high, which misses, and is no better than guessing one value for all (rev-vdW-DF2 was 50% off, and misses). The worst was four times too high, in a perfect layer that left its fragments no free site, and 3 more layers gave no value. The 10 chances that a precursor reacts at a collision were 4.2 decades off, too high in 8, which misses, and is no better than guessing one value for all (rev-vdW-DF2 was 4.0 decades off, too high in 8, and misses). About half of those references are our estimates from the dose that saturates a face, whereas the calculation is for its best site. The 12 chances that H₂ or CH₄ reacts at a collision with a metal were 1.6 decades off, too high in 12, which passes (rev-vdW-DF2 was 1.0 decades off, too high in 10, and passes). The 43 full layers' densities were 27% off, which misses. On metals the outcome was right for 42 of 43 molecules that react on heating, and 18 of 27 that leave whole, which misses. Another 5 of its slowest cases hadn't ended. No rate was checked for a precursor of Mo, Ru or Hf, on a native oxide, or for any precursor on a layer. These are calculated steps on ideal slabs, and no forecast of whether or where a film grows, even where the methods agree. A rule that we built on such steps called 22 of 50 published cases of selective deposition rightly (44%), where always saying “no selectivity” gets 25."], "members": [{"member": "AcOH [acetic acid]", "note": "AcOH → OAc* + H*, by O–H scission.", "r²SCAN+rVV10": -0.61, "rev-vdW-DF2": -0.25, "optB88-vdW": -0.26}, {"member": "BuPO₃H₂ [butylphosphonic acid]", "note": "BuPO₃H₂ → O₂P(OH)Bu* + H*, by O–H scission. Its cell is the wider one.", "r²SCAN+rVV10": -1.43, "rev-vdW-DF2": -0.93, "optB88-vdW": -1.02}, {"member": "BuSH [butanethiol]", "note": "BuSH → SBu* + H*, by S–H scission.", "r²SCAN+rVV10": -1.35, "rev-vdW-DF2": -1.16, "optB88-vdW": -1.13}, {"member": "EtOH [ethanol]", "note": "EtOH → OEt* + H*, by O–H scission.", "r²SCAN+rVV10": 0.15, "rev-vdW-DF2": 0.2, "optB88-vdW": 0.17}, {"member": "Hacac [acetylacetone (enol)]", "note": "Hacac → C₅H₇O₂* + H*, by C–H scission.", "r²SCAN+rVV10": -0.83, "rev-vdW-DF2": -0.67, "optB88-vdW": -0.59}, {"member": "Si(nPr)(OMe)₃ [trimethoxy(propyl)silane]", "note": "Si(nPr)(OMe)₃ → C₆H₁₅O₃Si* + H*, by C–H scission. Its cell is the wider one.", "r²SCAN+rVV10": -0.66, "rev-vdW-DF2": -0.37, "optB88-vdW": -0.42}, {"member": "SiMe₂(NMe₂)₂ [bis(dimethylamino)dimethylsilane]", "note": "SiMe₂(NMe₂)₂ → C₆H₁₇N₂Si* + H*, by C–H scission. The bound molecule comes within 2.8 Å of its periodic image, so its energy includes that contact.", "r²SCAN+rVV10": -0.75, "rev-vdW-DF2": -0.52, "optB88-vdW": -0.53}, {"member": "SiMe₃(NMe₂) [(dimethylamino)trimethylsilane]", "note": "SiMe₃(NMe₂) → C₅H₁₄NSi* + H*, by C–H scission.", "r²SCAN+rVV10": -0.39, "rev-vdW-DF2": -0.29, "optB88-vdW": -0.35}, {"member": "aniline", "note": "aniline → NHPh* + H*, by N–H scission.", "r²SCAN+rVV10": -1.19, "rev-vdW-DF2": -0.98, "optB88-vdW": -0.77}, {"member": "butanal", "note": "butanal → C₄H₇O* + H*, by C–H scission.", "r²SCAN+rVV10": -1.11, "rev-vdW-DF2": -0.89, "optB88-vdW": -0.85}, {"member": "hexyne [3-hexyne]", "note": "hexyne → C₆H₉* + H*, by C–H scission.", "r²SCAN+rVV10": -2.52, "rev-vdW-DF2": -2.39, "optB88-vdW": -2.2}], "agreement": {"margin": 0.03, "all methods": {"on_each_member's_sign": {"agree": 11, "disagree": 0}, "on_each_pair's_order": {"agree": 51, "disagree": 4}}, "rev-vdW-DF2 against r²SCAN+rVV10": {"on_each_member's_sign": {"agree": 11, "disagree": 0}, "on_each_pair's_order": {"agree": 52, "disagree": 3}, "mean_difference": 0.222, "mean_absolute_difference_as_percent_of_the_mean_size": 22.2, "mean_absolute_difference_in_changes_between_members_as_percent_of_their_mean_size": 18.6}, "optB88-vdW against r²SCAN+rVV10": {"on_each_member's_sign": {"agree": 11, "disagree": 0}, "on_each_pair's_order": {"agree": 52, "disagree": 3}, "mean_difference": 0.249, "mean_absolute_difference_as_percent_of_the_mean_size": 24.9, "mean_absolute_difference_in_changes_between_members_as_percent_of_their_mean_size": 19.3}}}, {"quantity": "the fastest reaction's barrier from the bound molecule, in eV", "methods_and_checks": ["Plane-wave PAW DFT on slabs in the DFT code. Learned potentials proposed the structures, r²SCAN+rVV10 converged them, and any other method is a single point on those. Energies have no zero-point terms. The fastest of the searched reactions is taken for each member, by transition-state theory at 250 °C and 10 Pa, so its sort can change along the series. No rate can exceed the gas's collisions with a site. A star marks what is bound to the surface, and an amorphous face is one small patch, whose sites may not be typical. A product can fall back until its by-product leaves, or until a further step uses it up, which is assumed to take a second. An H atom that splits off an arriving molecule on a metal is assumed not to return. This method's transition states missed our check against measurements: r²SCAN+rVV10 put 18 of 19, mostly of small molecules on silicon and metals, lower against the gas than experiments do, and was off by 0.38 eV on average (76% of their mean size, or 3.7 decades in a rate at 250 °C), and rev-vdW-DF2 by 0.30 eV (59%). A second check judged r²SCAN+rVV10's mean errors by pass marks that we fixed beforehand. Its measurements are mostly of small molecules, and its desorptions mostly of weakly bound ones, near 200 K. The 55 free-energy barriers to desorption from metals were 22% off, mostly too high, which passes, but is no better than guessing one value for all (rev-vdW-DF2 was 30% off, mostly too low, and misses). Without Au and Ag r²SCAN+rVV10's error is 32%, which would miss. The 31 on bare oxides and graphite were 18% off, which passes (rev-vdW-DF2 was 29% off, and misses). The 20 prefactors of desorption were 1.5 decades off, mostly too high, which only just passes, but is no better than guessing one value for all. The 16 free-energy barriers to a first reaction on metals were 26% off, mostly too low, which misses (rev-vdW-DF2 was 26% off, mostly too low, and misses). The 14 free-energy barriers to a layer's decomposition on metals were 51% off, mostly too high, which misses, and is no better than guessing one value for all (rev-vdW-DF2 was 50% off, and misses). The worst was four times too high, in a perfect layer that left its fragments no free site, and 3 more layers gave no value. The 10 chances that a precursor reacts at a collision were 4.2 decades off, too high in 8, which misses, and is no better than guessing one value for all (rev-vdW-DF2 was 4.0 decades off, too high in 8, and misses). About half of those references are our estimates from the dose that saturates a face, whereas the calculation is for its best site. The 12 chances that H₂ or CH₄ reacts at a collision with a metal were 1.6 decades off, too high in 12, which passes (rev-vdW-DF2 was 1.0 decades off, too high in 10, and passes). The 43 full layers' densities were 27% off, which misses. On metals the outcome was right for 42 of 43 molecules that react on heating, and 18 of 27 that leave whole, which misses. Another 5 of its slowest cases hadn't ended. No rate was checked for a precursor of Mo, Ru or Hf, on a native oxide, or for any precursor on a layer. These are calculated steps on ideal slabs, and no forecast of whether or where a film grows, even where the methods agree. A rule that we built on such steps called 22 of 50 published cases of selective deposition rightly (44%), where always saying “no selectivity” gets 25."], "members": [{"member": "AcOH [acetic acid]", "note": "AcOH → OAc* + H*, by O–H scission.", "r²SCAN+rVV10": 0.25, "rev-vdW-DF2": 0.47, "optB88-vdW": 0.5}, {"member": "BuPO₃H₂ [butylphosphonic acid]", "note": "BuPO₃H₂ → O₂P(OH)Bu* + H*, by O–H scission. Its cell is the wider one.", "r²SCAN+rVV10": 0.32, "rev-vdW-DF2": 0.32, "optB88-vdW": 0.34}, {"member": "BuSH [butanethiol]", "note": "BuSH → SBu* + H*, by S–H scission.", "r²SCAN+rVV10": 0.26, "rev-vdW-DF2": 0.24, "optB88-vdW": 0.28}, {"member": "EtOH [ethanol]", "note": "EtOH → OEt* + H*, by O–H scission.", "r²SCAN+rVV10": 0.93, "rev-vdW-DF2": 0.82, "optB88-vdW": 0.86}, {"member": "Hacac [acetylacetone (enol)]", "note": "Hacac → C₅H₇O₂* + H*, by C–H scission.", "r²SCAN+rVV10": 0.52, "rev-vdW-DF2": 0.34, "optB88-vdW": 0.42}, {"member": "Si(nPr)(OMe)₃ [trimethoxy(propyl)silane]", "note": "Si(nPr)(OMe)₃ → C₆H₁₅O₃Si* + H*, by C–H scission. Its cell is the wider one.", "r²SCAN+rVV10": 0.85, "rev-vdW-DF2": 0.79, "optB88-vdW": 0.91}, {"member": "SiMe₂(NMe₂)₂ [bis(dimethylamino)dimethylsilane]", "note": "SiMe₂(NMe₂)₂ → C₆H₁₇N₂Si* + H*, by C–H scission. The bound molecule comes within 2.8 Å of its periodic image, so its energy includes that contact.", "r²SCAN+rVV10": 0.67, "rev-vdW-DF2": 0.58, "optB88-vdW": 0.7}, {"member": "SiMe₃(NMe₂) [(dimethylamino)trimethylsilane]", "note": "SiMe₃(NMe₂) → C₅H₁₄NSi* + H*, by C–H scission.", "r²SCAN+rVV10": 0.69, "rev-vdW-DF2": 0.56, "optB88-vdW": 0.62}, {"member": "aniline", "note": "aniline → NHPh* + H*, by N–H scission.", "r²SCAN+rVV10": 0.9, "rev-vdW-DF2": 0.83, "optB88-vdW": 0.85}, {"member": "butanal", "note": "butanal → C₄H₇O* + H*, by C–H scission.", "r²SCAN+rVV10": 0.23, "rev-vdW-DF2": 0.14, "optB88-vdW": 0.2}, {"member": "hexyne [3-hexyne]", "note": "hexyne → C₆H₉* + H*, by C–H scission.", "r²SCAN+rVV10": 0.64, "rev-vdW-DF2": 0.52, "optB88-vdW": 0.62}], "agreement": {"margin": 0.03, "all methods": {"on_each_member's_sign": {"agree": 11, "disagree": 0}, "on_each_pair's_order": {"agree": 43, "disagree": 4, "too_close_to_tell": 8}}, "rev-vdW-DF2 against r²SCAN+rVV10": {"on_each_member's_sign": {"agree": 11, "disagree": 0}, "on_each_pair's_order": {"agree": 45, "disagree": 2, "too_close_to_tell": 8}, "mean_difference": -0.0591, "mean_absolute_difference_as_percent_of_the_mean_size": 17.4, "mean_absolute_difference_in_changes_between_members_as_percent_of_their_mean_size": 33.6}, "optB88-vdW against r²SCAN+rVV10": {"on_each_member's_sign": {"agree": 11, "disagree": 0}, "on_each_pair's_order": {"agree": 44, "disagree": 4, "too_close_to_tell": 7}, "mean_difference": 0.00364, "mean_absolute_difference_as_percent_of_the_mean_size": 11.5, "mean_absolute_difference_in_changes_between_members_as_percent_of_their_mean_size": 31.5}}}, {"quantity": "the fastest reaction's effective free-energy barrier G at 250 °C and 10 Pa, in eV, such that its rate for a site is (kT/h) exp(−G/kT)", "methods_and_checks": ["Plane-wave PAW DFT on slabs in the DFT code. Learned potentials proposed the structures, r²SCAN+rVV10 converged them, and any other method is a single point on those. Energies have no zero-point terms. The fastest of the searched reactions is taken for each member, by transition-state theory at 250 °C and 10 Pa, so its sort can change along the series. No rate can exceed the gas's collisions with a site. A star marks what is bound to the surface, and an amorphous face is one small patch, whose sites may not be typical. A product can fall back until its by-product leaves, or until a further step uses it up, which is assumed to take a second. An H atom that splits off an arriving molecule on a metal is assumed not to return. This method's transition states missed our check against measurements: r²SCAN+rVV10 put 18 of 19, mostly of small molecules on silicon and metals, lower against the gas than experiments do, and was off by 0.38 eV on average (76% of their mean size, or 3.7 decades in a rate at 250 °C), and rev-vdW-DF2 by 0.30 eV (59%). A second check judged r²SCAN+rVV10's mean errors by pass marks that we fixed beforehand. Its measurements are mostly of small molecules, and its desorptions mostly of weakly bound ones, near 200 K. The 55 free-energy barriers to desorption from metals were 22% off, mostly too high, which passes, but is no better than guessing one value for all (rev-vdW-DF2 was 30% off, mostly too low, and misses). Without Au and Ag r²SCAN+rVV10's error is 32%, which would miss. The 31 on bare oxides and graphite were 18% off, which passes (rev-vdW-DF2 was 29% off, and misses). The 20 prefactors of desorption were 1.5 decades off, mostly too high, which only just passes, but is no better than guessing one value for all. The 16 free-energy barriers to a first reaction on metals were 26% off, mostly too low, which misses (rev-vdW-DF2 was 26% off, mostly too low, and misses). The 14 free-energy barriers to a layer's decomposition on metals were 51% off, mostly too high, which misses, and is no better than guessing one value for all (rev-vdW-DF2 was 50% off, and misses). The worst was four times too high, in a perfect layer that left its fragments no free site, and 3 more layers gave no value. The 10 chances that a precursor reacts at a collision were 4.2 decades off, too high in 8, which misses, and is no better than guessing one value for all (rev-vdW-DF2 was 4.0 decades off, too high in 8, and misses). About half of those references are our estimates from the dose that saturates a face, whereas the calculation is for its best site. The 12 chances that H₂ or CH₄ reacts at a collision with a metal were 1.6 decades off, too high in 12, which passes (rev-vdW-DF2 was 1.0 decades off, too high in 10, and passes). The 43 full layers' densities were 27% off, which misses. On metals the outcome was right for 42 of 43 molecules that react on heating, and 18 of 27 that leave whole, which misses. Another 5 of its slowest cases hadn't ended. No rate was checked for a precursor of Mo, Ru or Hf, on a native oxide, or for any precursor on a layer. These are calculated steps on ideal slabs, and no forecast of whether or where a film grows, even where the methods agree. A rule that we built on such steps called 22 of 50 published cases of selective deposition rightly (44%), where always saying “no selectivity” gets 25."], "members": [{"member": "AcOH [acetic acid]", "note": "AcOH → OAc* + H*, by O–H scission. In r²SCAN+rVV10 that rate is 10^4.5 s⁻¹.", "r²SCAN+rVV10": 0.89, "rev-vdW-DF2": 0.97, "optB88-vdW": 0.96}, {"member": "BuPO₃H₂ [butylphosphonic acid]", "note": "BuPO₃H₂ → O₂P(OH)Bu* + H*, by O–H scission. In r²SCAN+rVV10 that rate is 10^4.3 s⁻¹. Its cell is the wider one.", "r²SCAN+rVV10": 0.91, "rev-vdW-DF2": 0.91, "optB88-vdW": 0.91}, {"member": "BuSH [butanethiol]", "note": "BuSH → SBu* + H*, by S–H scission. In r²SCAN+rVV10 that rate is 10^4.4 s⁻¹.", "r²SCAN+rVV10": 0.9, "rev-vdW-DF2": 0.9, "optB88-vdW": 0.9}, {"member": "EtOH [ethanol]", "note": "EtOH → OEt* + H*, by O–H scission. In r²SCAN+rVV10 that rate is 10^0.8 s⁻¹.", "r²SCAN+rVV10": 1.27, "rev-vdW-DF2": 1.31, "optB88-vdW": 1.29}, {"member": "Hacac [acetylacetone (enol)]", "note": "Hacac → C₅H₇O₂* + H*, by C–H scission. In r²SCAN+rVV10 that rate is 10^4.4 s⁻¹. By r²SCAN+rVV10 at 250 °C its H could return within a second, so its rate holds only if that H is carried off.", "r²SCAN+rVV10": 0.9, "rev-vdW-DF2": 0.91, "optB88-vdW": 0.94}, {"member": "Si(nPr)(OMe)₃ [trimethoxy(propyl)silane]", "note": "Si(nPr)(OMe)₃ → C₆H₁₅O₃Si* + H*, by C–H scission. In r²SCAN+rVV10 that rate is 10^3.8 s⁻¹. By r²SCAN+rVV10 at 250 °C its H could return within a second, so its rate holds only if that H is carried off. Its cell is the wider one.", "r²SCAN+rVV10": 0.96, "rev-vdW-DF2": 1.23, "optB88-vdW": 1.17}, {"member": "SiMe₂(NMe₂)₂ [bis(dimethylamino)dimethylsilane]", "note": "SiMe₂(NMe₂)₂ → C₆H₁₇N₂Si* + H*, by C–H scission. In r²SCAN+rVV10 that rate is 10^3.9 s⁻¹. By r²SCAN+rVV10 at 250 °C its H could return within a second, so its rate holds only if that H is carried off. The bound molecule comes within 2.8 Å of its periodic image, so its energy includes that contact.", "r²SCAN+rVV10": 0.95, "rev-vdW-DF2": 1.16, "optB88-vdW": 1.15}, {"member": "SiMe₃(NMe₂) [(dimethylamino)trimethylsilane]", "note": "SiMe₃(NMe₂) → C₅H₁₄NSi* + H*, by C–H scission. In r²SCAN+rVV10 that rate is 10^3.9 s⁻¹. By r²SCAN+rVV10 at 250 °C its H could return within a second, so its rate holds only if that H is carried off.", "r²SCAN+rVV10": 0.95, "rev-vdW-DF2": 1.04, "optB88-vdW": 0.98}, {"member": "aniline", "note": "aniline → NHPh* + H*, by N–H scission. In r²SCAN+rVV10 that rate is 10^4.4 s⁻¹. By r²SCAN+rVV10 at 250 °C its H could return within a second, so its rate holds only if that H is carried off. Even unreacted, the molecule stays bound for over a second.", "r²SCAN+rVV10": 0.9, "rev-vdW-DF2": 0.9, "optB88-vdW": 0.9}, {"member": "butanal", "note": "butanal → C₄H₇O* + H*, by C–H scission. In r²SCAN+rVV10 that rate is 10^4.4 s⁻¹. By r²SCAN+rVV10 at 250 °C its H could return within a second, so its rate holds only if that H is carried off.", "r²SCAN+rVV10": 0.89, "rev-vdW-DF2": 0.89, "optB88-vdW": 0.89}, {"member": "hexyne [3-hexyne]", "note": "hexyne → C₆H₉* + H*, by C–H scission. In r²SCAN+rVV10 that rate is 10^4.4 s⁻¹. By r²SCAN+rVV10 at 250 °C its H could return within a second, so its rate holds only if that H is carried off. Even unreacted, the molecule stays bound for over a second.", "r²SCAN+rVV10": 0.9, "rev-vdW-DF2": 0.9, "optB88-vdW": 0.9}], "agreement": {"margin": 0.05, "all methods": {"on_each_member's_sign": {"agree": 11, "disagree": 0}, "on_each_pair's_order": {"agree": 19, "disagree": 0, "too_close_to_tell": 36}}, "rev-vdW-DF2 against r²SCAN+rVV10": {"on_each_member's_sign": {"agree": 11, "disagree": 0}, "on_each_pair's_order": {"agree": 20, "disagree": 0, "too_close_to_tell": 35}, "mean_difference": 0.0636, "mean_absolute_difference_as_percent_of_the_mean_size": 6.7, "mean_absolute_difference_in_changes_between_members_as_percent_of_their_mean_size": 109.0}, "optB88-vdW against r²SCAN+rVV10": {"on_each_member's_sign": {"agree": 11, "disagree": 0}, "on_each_pair's_order": {"agree": 19, "disagree": 0, "too_close_to_tell": 36}, "mean_difference": 0.0518, "mean_absolute_difference_as_percent_of_the_mean_size": 5.5, "mean_absolute_difference_in_changes_between_members_as_percent_of_their_mean_size": 88.9}}}]}